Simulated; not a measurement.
{"series": "Selective deposition: a layer of each inhibitor on amorphous Si₂N₂O with 1.7 NH₂, 3.4 OH and 3.4 NH per nm²", "what_changes": "the inhibitor", "about": "These values are gathered from the members' own records, and the series may have further members that aren't given here. A pair of members is compared in the methods that have both. The methods disagree on it if two put it in opposite orders, each by more than any stated margin, and it's otherwise too close to tell if one is within that margin. Signs are counted likewise. A percentage is null where the mean size is within the margin. Agreement between methods doesn't show that they're right.", "quantities": [{"quantity": "the energy of adding the first molecule, in eV", "methods_and_checks": ["Plane-wave PAW DFT on slabs in the DFT code, with no zero-point terms. Learned potentials proposed the packings, r²SCAN+rVV10 relaxed them, and any other method is a single point on those. Each energy is that of its own equation, and the full layer is by our own criterion. A lower packing may exist. This method's transition states missed our check against measurements: r²SCAN+rVV10 put 18 of 19, mostly of small molecules on silicon and metals, lower against the gas than experiments do, and was off by 0.38 eV on average (76% of their mean size, or 3.7 decades in a rate at 250 °C), and rev-vdW-DF2 by 0.30 eV (59%). A second check judged r²SCAN+rVV10's mean errors by pass marks that we fixed beforehand. Its measurements are mostly of small molecules, and its desorptions mostly of weakly bound ones, near 200 K. The 55 free-energy barriers to desorption from metals were 22% off, mostly too high, which passes, but is no better than guessing one value for all (rev-vdW-DF2 was 30% off, mostly too low, and misses). Without Au and Ag r²SCAN+rVV10's error is 32%, which would miss. The 31 on bare oxides and graphite were 18% off, which passes (rev-vdW-DF2 was 29% off, and misses). The 20 prefactors of desorption were 1.5 decades off, mostly too high, which only just passes, but is no better than guessing one value for all. The 16 free-energy barriers to a first reaction on metals were 26% off, mostly too low, which misses (rev-vdW-DF2 was 26% off, mostly too low, and misses). The 14 free-energy barriers to a layer's decomposition on metals were 51% off, mostly too high, which misses, and is no better than guessing one value for all (rev-vdW-DF2 was 50% off, and misses). The worst was four times too high, in a perfect layer that left its fragments no free site, and 3 more layers gave no value. The 10 chances that a precursor reacts at a collision were 4.2 decades off, too high in 8, which misses, and is no better than guessing one value for all (rev-vdW-DF2 was 4.0 decades off, too high in 8, and misses). About half of those references are our estimates from the dose that saturates a face, whereas the calculation is for its best site. The 12 chances that H₂ or CH₄ reacts at a collision with a metal were 1.6 decades off, too high in 12, which passes (rev-vdW-DF2 was 1.0 decades off, too high in 10, and passes). The 43 full layers' densities were 27% off, which misses. On metals the outcome was right for 42 of 43 molecules that react on heating, and 18 of 27 that leave whole, which misses. Another 5 of its slowest cases hadn't ended. No rate was checked for a precursor of Mo, Ru or Hf, on a native oxide, or for any precursor on a layer. These are calculated steps on ideal slabs, and no forecast of whether or where a film grows, even where the methods agree. A rule that we built on such steps called 22 of 50 published cases of selective deposition rightly (44%), where always saying “no selectivity” gets 25."], "members": [{"member": "BuSH [butanethiol]", "note": "BuSH + NH₂* → C₄H₉S* + NH₃, up to 1.7 per nm². Its own record lists a doubt.", "r²SCAN+rVV10": -0.38, "rev-vdW-DF2": -0.35, "optB88-vdW": -0.48, "HSE06-D3(BJ)": -0.49, "ωB97M-V": -0.4}, {"member": "SiMe₃(NMe₂) [(dimethylamino)trimethylsilane]", "note": "SiMe₃(NMe₂) + H* → SiC₃H₉* + C₂H₇N, up to 2.5 per nm².", "r²SCAN+rVV10": -1.01, "rev-vdW-DF2": -0.91, "optB88-vdW": -1.05, "HSE06-D3(BJ)": -1.07, "ωB97M-V": -1.03}], "agreement": {"margin": 0.03, "all methods": {"on_each_member's_sign": {"agree": 2, "disagree": 0}, "on_each_pair's_order": {"agree": 1, "disagree": 0}}, "rev-vdW-DF2 against r²SCAN+rVV10": {"on_each_member's_sign": {"agree": 2, "disagree": 0}, "on_each_pair's_order": {"agree": 1, "disagree": 0}, "mean_difference": 0.065, "mean_absolute_difference_as_percent_of_the_mean_size": 9.4, "mean_absolute_difference_in_changes_between_members_as_percent_of_their_mean_size": 11.1}, "optB88-vdW against r²SCAN+rVV10": {"on_each_member's_sign": {"agree": 2, "disagree": 0}, "on_each_pair's_order": {"agree": 1, "disagree": 0}, "mean_difference": -0.07, "mean_absolute_difference_as_percent_of_the_mean_size": 10.1, "mean_absolute_difference_in_changes_between_members_as_percent_of_their_mean_size": 9.5}, "HSE06-D3(BJ) against r²SCAN+rVV10": {"on_each_member's_sign": {"agree": 2, "disagree": 0}, "on_each_pair's_order": {"agree": 1, "disagree": 0}, "mean_difference": -0.085, "mean_absolute_difference_as_percent_of_the_mean_size": 12.2, "mean_absolute_difference_in_changes_between_members_as_percent_of_their_mean_size": 7.9}, "ωB97M-V against r²SCAN+rVV10": {"on_each_member's_sign": {"agree": 2, "disagree": 0}, "on_each_pair's_order": {"agree": 1, "disagree": 0}, "mean_difference": -0.02, "mean_absolute_difference_as_percent_of_the_mean_size": 2.9, "mean_absolute_difference_in_changes_between_members_as_percent_of_their_mean_size": 0.0}}}, {"quantity": "the mean energy of adding a molecule, up to the full layer, in eV", "methods_and_checks": ["Plane-wave PAW DFT on slabs in the DFT code, with no zero-point terms. Learned potentials proposed the packings, r²SCAN+rVV10 relaxed them, and any other method is a single point on those. Each energy is that of its own equation, and the full layer is by our own criterion. A lower packing may exist. This method's transition states missed our check against measurements: r²SCAN+rVV10 put 18 of 19, mostly of small molecules on silicon and metals, lower against the gas than experiments do, and was off by 0.38 eV on average (76% of their mean size, or 3.7 decades in a rate at 250 °C), and rev-vdW-DF2 by 0.30 eV (59%). A second check judged r²SCAN+rVV10's mean errors by pass marks that we fixed beforehand. Its measurements are mostly of small molecules, and its desorptions mostly of weakly bound ones, near 200 K. The 55 free-energy barriers to desorption from metals were 22% off, mostly too high, which passes, but is no better than guessing one value for all (rev-vdW-DF2 was 30% off, mostly too low, and misses). Without Au and Ag r²SCAN+rVV10's error is 32%, which would miss. The 31 on bare oxides and graphite were 18% off, which passes (rev-vdW-DF2 was 29% off, and misses). The 20 prefactors of desorption were 1.5 decades off, mostly too high, which only just passes, but is no better than guessing one value for all. The 16 free-energy barriers to a first reaction on metals were 26% off, mostly too low, which misses (rev-vdW-DF2 was 26% off, mostly too low, and misses). The 14 free-energy barriers to a layer's decomposition on metals were 51% off, mostly too high, which misses, and is no better than guessing one value for all (rev-vdW-DF2 was 50% off, and misses). The worst was four times too high, in a perfect layer that left its fragments no free site, and 3 more layers gave no value. The 10 chances that a precursor reacts at a collision were 4.2 decades off, too high in 8, which misses, and is no better than guessing one value for all (rev-vdW-DF2 was 4.0 decades off, too high in 8, and misses). About half of those references are our estimates from the dose that saturates a face, whereas the calculation is for its best site. The 12 chances that H₂ or CH₄ reacts at a collision with a metal were 1.6 decades off, too high in 12, which passes (rev-vdW-DF2 was 1.0 decades off, too high in 10, and passes). The 43 full layers' densities were 27% off, which misses. On metals the outcome was right for 42 of 43 molecules that react on heating, and 18 of 27 that leave whole, which misses. Another 5 of its slowest cases hadn't ended. No rate was checked for a precursor of Mo, Ru or Hf, on a native oxide, or for any precursor on a layer. These are calculated steps on ideal slabs, and no forecast of whether or where a film grows, even where the methods agree. A rule that we built on such steps called 22 of 50 published cases of selective deposition rightly (44%), where always saying “no selectivity” gets 25."], "members": [{"member": "BuSH [butanethiol]", "note": "BuSH + NH₂* → C₄H₉S* + NH₃, up to 1.7 per nm². Its own record lists a doubt.", "r²SCAN+rVV10": -0.26, "rev-vdW-DF2": -0.25, "optB88-vdW": -0.38, "HSE06-D3(BJ)": -0.38, "ωB97M-V": -0.29}, {"member": "SiMe₃(NMe₂) [(dimethylamino)trimethylsilane]", "note": "SiMe₃(NMe₂) + H* → SiC₃H₉* + C₂H₇N, up to 2.5 per nm².", "r²SCAN+rVV10": -0.77, "rev-vdW-DF2": -0.66, "optB88-vdW": -0.83, "HSE06-D3(BJ)": -0.85, "ωB97M-V": -0.83}], "agreement": {"margin": 0.03, "all methods": {"on_each_member's_sign": {"agree": 2, "disagree": 0}, "on_each_pair's_order": {"agree": 1, "disagree": 0}}, "rev-vdW-DF2 against r²SCAN+rVV10": {"on_each_member's_sign": {"agree": 2, "disagree": 0}, "on_each_pair's_order": {"agree": 1, "disagree": 0}, "mean_difference": 0.06, "mean_absolute_difference_as_percent_of_the_mean_size": 11.7, "mean_absolute_difference_in_changes_between_members_as_percent_of_their_mean_size": 19.6}, "optB88-vdW against r²SCAN+rVV10": {"on_each_member's_sign": {"agree": 2, "disagree": 0}, "on_each_pair's_order": {"agree": 1, "disagree": 0}, "mean_difference": -0.09, "mean_absolute_difference_as_percent_of_the_mean_size": 17.5, "mean_absolute_difference_in_changes_between_members_as_percent_of_their_mean_size": 11.8}, "HSE06-D3(BJ) against r²SCAN+rVV10": {"on_each_member's_sign": {"agree": 2, "disagree": 0}, "on_each_pair's_order": {"agree": 1, "disagree": 0}, "mean_difference": -0.1, "mean_absolute_difference_as_percent_of_the_mean_size": 19.4, "mean_absolute_difference_in_changes_between_members_as_percent_of_their_mean_size": 7.8}, "ωB97M-V against r²SCAN+rVV10": {"on_each_member's_sign": {"agree": 2, "disagree": 0}, "on_each_pair's_order": {"agree": 1, "disagree": 0}, "mean_difference": -0.045, "mean_absolute_difference_as_percent_of_the_mean_size": 8.7, "mean_absolute_difference_in_changes_between_members_as_percent_of_their_mean_size": 5.9}}}]}